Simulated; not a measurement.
{"formula": "Ba2CdAl7", "space_group": "P-4m2", "property": "relaxed structure and formation energy", "method": {"name": "r²SCAN", "program": "dft", "known_error": "On alloys and other crystals with few anions or none in our tests, it missed measured formation enthalpies by 0.05 eV per atom and volumes by 1.5% on average. Its competing phases and elements may have used any of our builds. Put on one zero, their energies agreed within 0.13 meV per atom in nine of ten, but about one magnetic run in fifty ended in another state."}, "notes": ["A learned potential took the relaxation's first steps, and DFT finished it. No distortion of lower symmetry was looked for, except any that an order of spins or orbitals brings, so the crystal may be unstable against one.", "The hull is built from a list of measured and predicted phases of these elements, in the same method. Most of those were relaxed by a learned potential and then loosely by DFT, which in a few left the potential's cell as it was.", "The states at the Fermi level are averaged over about 0.1 eV.", "A label such as Al1 counts that element's sites, in the structure's order.", "The formation energy is relative to bcc Ba, hcp Cd and fcc Al.", "Our list of phases has no other structure of this formula, so none was compared."], "values": {"formation_energy_eV_per_atom": -0.277, "energy_above_hull_meV_per_atom": 5, "cohesive_energy_eV_per_atom": 3.31, "band_gap_eV": 0.0, "states_at_fermi_level_per_eV_per_atom": 0.25, "unenhanced_sommerfeld_coefficient_mJ_per_K2_per_mol_of_atoms": 0.59, "density_g_per_cm3": 3.97, "volume_Å3_per_atom": 24.09, "magnetic_order": "none", "dimensions_of_bonding": 3, "is_polar": false, "nearest_neighbours_Å": {"Al–Al": 2.7, "Cd–Al": 2.76, "Ba–Al": 3.5}, "neighbours": {"Ba": "14 Al at 3.50 to 3.70 Å and 2 Cd at 3.70 Å", "Cd": "8 Al (4 at 2.76 and 4 at 3.24 Å) and 4 Ba at 3.70 Å [distorted cuboctahedron]", "Al1": "4 Al at 2.76 Å, 4 Cd at 3.24 Å and 4 Ba at 3.70 Å [distorted cuboctahedron]", "Al2 and Al3": "8 Al (4 at 2.73 and 4 at 3.24 Å) and 4 Ba at 3.63 Å [distorted cuboctahedron]", "Al4": "5 Al (1 at 2.70 and 4 at 2.73 Å) and 4 Ba at 3.50 Å", "Al5": "3 Al (1 at 2.70 and 2 at 2.76 Å), 2 Cd at 2.76 Å and 4 Ba at 3.52 Å"}, "lowest_mixture_of_other_formulas": [{"formula": "BaAl4", "space_group": "I4/mmm", "share_of_atoms": 0.875, "formation_energy_eV_per_atom": -0.28, "structure_is_from": "the Materials Project"}, {"formula": "Ba3Cd11", "space_group": "Immm", "share_of_atoms": 0.087, "formation_energy_eV_per_atom": -0.314, "structure_is_from": "Alexandria"}, {"formula": "BaCd5", "space_group": "P6/mmm", "share_of_atoms": 0.037, "formation_energy_eV_per_atom": -0.276, "structure_is_by_analogy": true}], "energy_above_that_mixture_meV_per_atom": 5}, "structure": {"cell": {"a": 4.585, "c": 11.459}, "sites": [["Ba", "2g", 0, 0.5, 0.2539], ["Cd", "1a", 0, 0, 0], ["Al", "1b", 0.5, 0.5, 0], ["Al", "1c", 0.5, 0.5, 0.5], ["Al", "1d", 0, 0, 0.5], ["Al", "2g", 0, 0.5, 0.63], ["Al", "2g", 0, 0.5, 0.8658]], "relaxed_in": "r²SCAN", "before_relaxation": {"source": "a calculated one from the Alexandria database", "space_group": "P-4m2", "cell": {"a": 4.604, "c": 11.447}, "sites": [["Ba", "2g", 0, 0.5, 0.2546], ["Cd", "1a", 0, 0, 0], ["Al", "1b", 0.5, 0.5, 0], ["Al", "1c", 0.5, 0.5, 0.5], ["Al", "1d", 0, 0, 0.5], ["Al", "2g", 0, 0.5, 0.6296], ["Al", "2g", 0, 0.5, 0.8647]]}}, "notes_on_the_results": {"notes": ["The relaxed crystal is itself among the listed phases, one from Alexandria.", "No moments survive from a start with parallel spins."]}, "run_times": {"relaxation_and_ground_state": ["The learned potential PET-MAD, first guess at the structure, which DFT may not use (10 atoms): 13 s on 4 vCPUs (Intel Xeon).", "r²SCAN single point, 4 runs (10 atoms): from 12 s (128 k-points, light settings) to 27 s (128 k-points, spin-polarised, light settings) on 4 vCPUs (Intel Xeon), summing to 83 s.", "r²SCAN relaxation, 2 runs (10 atoms): 10 s (384 k-points, 4 steps) and 15 s (192 k-points, 6 steps) on 16 vCPUs (Intel Xeon).", "r²SCAN single point with band energies (10 atoms, 196 k-points, bands at 101 k-points): 11 s on 16 vCPUs (Intel Xeon).", "Together these used 16 vCPU-minutes."]}}